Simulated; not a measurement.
{"formula": "Ca4LaAg2", "space_group": "P2_1/m", "property": "orbital make-up of the electronic states", "method": {"name": "r²SCAN, with Löwdin's projections of the states", "program": "our DFT code", "known_error": "In our tests on 61 crystals, our DFT code and VASP agreed within 0.05 eV on a centre and 1 point on a share nine times in ten, but another choice of orbitals often changes a share by 10 to 60% of itself, and typically moves a centre by 0.1 eV, or by 0.3 for an early metal's d and 0.7 for a metal's p."}, "notes": ["Our DFT code projects the states on free atoms' orbitals, made orthogonal by Löwdin's method, and our own script averages over energy, so counts and shares are approximate.", "A shell's centre is the mean energy of the middle 80% of its filled states, over all its element's atoms, and its marks are the means around their 10% and 90% points. Its count includes its share of the bonds, so a formally empty shell has one too.", "Energies are from the Fermi level, and states are counted down to −12 eV, or −17 for La 5d. A shell may have gaps between its marks, so its centre is a mean and needn't be a level. Weight in a distant band can pull a mark far out, and the centre too.", "Densities of states are of both spins, and are converged to about 5%, except beside narrow peaks and in dips. Those at the Fermi level are averaged over about 0.1 eV, so beside a steep edge they take in its tail.", "The rest of the states lies in shells that aren't named, such as most elements' outer s, or in no orbital, as between the atoms. Most metals' empty p shells aren't projected on, so their neighbours' counts and shares take in part of that weight.", "The empty d shell of Ca is projected on for the shares, and not for the counts.", "The d shells of Ca and La are wide enough to take in part of the neighbours' states, so their weight in the filled states and at the Fermi level can be too high.", "The f shell of La is empty in the free atom, so its count is mixed in from other states, and its weight in the filled states and at the Fermi level depends much on the projection."], "caution": "The crystal's structure or ground state is in some doubt; see the notes after the results.", "values": {"filled_shells": {"La 5d": {"electrons_per_atom": 2.5, "centre_eV": -1.03, "lower_mark_eV": -3.4, "upper_mark_eV": -0.1}, "La 4f": {"electrons_per_atom": 0.1, "centre_eV": -0.97, "lower_mark_eV": -4.5, "upper_mark_eV": -0.1}, "Ag 4d": {"electrons_per_atom": 9.9, "centre_eV": -5.08, "lower_mark_eV": -5.2, "upper_mark_eV": -4.9}}, "states_at_the_fermi_level_per_eV_per_atom": 0.83, "mean_states_per_eV_per_atom_in_ranges_from_the_fermi_level": {"−1.5 to 0 eV": 0.62, "−0.3 to 0 eV": 0.74, "0 to 0.3 eV": 1.0, "0 to 1.5 eV": 1.95}, "shares_at_the_fermi_level_percent": {"Ca 3d": 37, "La 5d": 32, "La 4f": 2, "Ag 4d": 1, "the rest": 28}, "states_at_the_fermi_level_per_eV_per_atom_of_its_element": {"Ca 3d": 0.53, "La 5d": 1.87, "La 4f": 0.12, "Ag 4d": 0.03}}, "structure": {"cell": {"a": 8.466, "b": 6.699, "c": 8.833, "beta": 112.71}, "sites": [["Ca", "2e", 0.1094, 0.25, 0.4793], ["Ca", "2e", 0.8443, 0.25, 0.7594], ["Ca", "4f", 0.2678, 0.5009, 0.9172], ["La", "2e", 0.4904, 0.25, 0.3538], ["Ag", "2e", 0.0879, 0.25, 0.1239], ["Ag", "2e", 0.4811, 0.25, 0.7503]], "relaxed_in": "r²SCAN", "starting_structure": "a calculated one from the Alexandria database"}, "ground_state": {"method": "r²SCAN", "program": "our DFT code", "energy_above_hull_meV_per_atom": 87, "magnetic_order": "antiferromagnetic"}, "notes_on_the_results": {"notes": ["Within 1.5 eV of the Fermi level the density of states, per eV and atom and averaged over about 0.1 eV, is highest (5.49) at +1.45 eV. Within 1.5 eV of the Fermi level it is lowest (0.44) at −1.20 eV.", "The remaining notes are on the crystal's structure and ground state.", "Only some starts reach its moments, and DFT often gives such a metal moments that the real one lacks, so this one's may not be real."]}, "run_times": {"this_property": ["Our DFT code, r²SCAN single point with density of states, with its SCF unconverged, 2 runs (28 atoms, 72 k-points, 400-point k-mesh for the density of states, spin-polarised): 4.2 to 7.9 min each on 16 vCPUs.", "Our DFT code, r²SCAN single point with density of states, 2 runs (28 atoms, 72 k-points, 400-point k-mesh for the density of states, spin-polarised): 21 to 22 min each on 32 vCPUs (Intel Xeon).", "Together these used 26 vCPU-hours.", "Of these, the runs added for the analysis of the shells (methods run: r²SCAN) used 14 vCPU-hours.", "Of these, the runs added for the analysis of the Fermi level (methods run: r²SCAN) used 13 vCPU-hours.", "A calculation may also rest on runs that weren't added for it."]}}